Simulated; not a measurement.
{"formula": "CaNi3RhC", "space_group": "P6/mmm", "property": "relaxed structure and formation energy", "method": {"name": "r²SCAN", "program": "dft", "known_error": "On magnetic metals in our tests, it missed measured formation enthalpies by 0.08 eV per atom and volumes by 2% on average. Its competing phases and elements may have used any of our builds. Put on one zero, their energies agreed within 0.13 meV per atom in nine of ten, but about one magnetic run in fifty ended in another state."}, "notes": ["A learned potential took the relaxation's first steps, and DFT finished it. No distortion of lower symmetry was looked for, except any that an order of spins or orbitals brings, so the crystal may be unstable against one.", "The hull is built from a list of measured and predicted phases of these elements, in the same method. Most of those were relaxed by a learned potential and then loosely by DFT, which in a few left the potential's cell as it was.", "In our tests the cohesive energies of 22 transition metals missed by 0.4 eV per atom on average, and a compound carries its elements' errors in proportion.", "The states at the Fermi level are averaged over about 0.1 eV.", "A label such as Ca1 counts that element's sites, in the structure's order.", "Our list of phases has no other structure of this formula, so none was compared.", "The calculation leaves out spin–orbit coupling, which is strong on Rh, and can change or remove the moments, and with them the order and any gap."], "caution": "Some of these results are doubtful; see the notes after them.", "structure": {"cell": {"a": 5.04, "c": 6.873}, "sites": [["Ca", "1a", 0, 0, 0], ["Ca", "1b", 0, 0, 0.5], ["Ni", "6i", 0.5, 0, 0.3144], ["Rh", "2c", "1/3", "2/3", 0], ["C", "2d", "1/3", "2/3", 0.5]], "relaxed_in": "r²SCAN", "before_relaxation": {"source": "a calculated one, made by putting other elements into a structure from the Materials Project or the Crystallography Open Database and relaxing it with the learned potential PET-OMat", "space_group": "P6/mmm", "cell": {"a": 5.102, "c": 6.844}, "sites": [["Ca", "1a", 0, 0, 0], ["Ca", "1b", 0, 0, 0.5], ["Ni", "6i", 0.5, 0, 0.315], ["Rh", "2c", "1/3", "2/3", 0], ["C", "2d", "1/3", "2/3", 0.5]]}}, "values": {"formation_energy_eV_per_atom": -0.147, "energy_above_hull_meV_per_atom": 55, "cohesive_energy_eV_per_atom": 5.0, "band_gap_eV": 0.0, "states_at_fermi_level_per_eV_per_atom": 0.59, "unenhanced_sommerfeld_coefficient_mJ_per_K2_per_mol_of_atoms": 1.39, "density_g_per_cm3": 7.27, "volume_Å3_per_atom": 12.6, "magnetic_order": "antiferromagnetic", "kind_of_order_is_decided_in_this_method": false, "net_moment_μB_per_formula_unit": 0.0, "dimensions_of_bonding": 3, "is_polar": false, "nearest_neighbours_Å": {"Ni–C": 1.93, "Ni–Rh": 2.61, "Ca–Ni": 2.82, "Ca–Rh": 2.91}, "neighbours": {"Ca1": "6 Rh at 2.91 Å, 12 Ni at 3.32 Å and 2 Ca at 3.44 Å", "Ca2": "12 Ni at 2.82 Å, 6 C at 2.91 Å and 2 Ca at 3.44 Å", "Ni": "2 C at 1.93 Å (98° apart), 5 Ni (4 at 2.52 and 1 at 2.55 Å), 2 Rh at 2.61 Å and 4 Ca (2 at 2.82 and 2 at 3.32 Å)", "Rh": "6 Ni at 2.61 Å, 3 Ca at 2.91 Å and 3 Rh at 2.91 Å", "C": "6 Ni at 1.93 Å and 3 Ca at 2.91 Å"}, "lowest_mixture_of_other_formulas": [{"formula": "Ni", "share_of_atoms": 0.417}, {"formula": "CaNiC2", "space_group": "Cc", "share_of_atoms": 0.333, "formation_energy_eV_per_atom": -0.273, "structure_is_from": "our own calculations"}, {"formula": "CaRh2", "space_group": "P6_3/mmc", "share_of_atoms": 0.25, "formation_energy_eV_per_atom": -0.448, "structure_is_by_analogy": true}], "energy_above_that_mixture_meV_per_atom": 55}, "notes_on_the_results": {"notes": ["Through its 6 C, Ca2 shares edges with 6 Ca. That count leaves out Ni and Rh.", "The formation energy is relative to fcc Ca, ferromagnetic fcc Ni, fcc Rh and graphite.", "The magnetic order is undecided, since the lowest states are too close to rank with confidence. DFT often gives a metal weak moments that the real one lacks, so this one's may not be real."]}, "run_times": {"relaxation_and_ground_state": ["The learned potential PET-OMat, first guess at the structure, which DFT may not use (12 atoms): 9 s on 4 vCPUs (AMD EPYC).", "r²SCAN single point, 6 runs (12 atoms): from 7 s (245 k-points, light settings) to 19 s (288 k-points, spin-polarised, light settings) on 4 vCPUs (AMD EPYC), summing to 93 s.", "r²SCAN single point, 4 runs (spin-polarised): from 9 s (12 atoms, 700 k-points) to 33 s (24 atoms, 400 k-points) on 16 vCPUs, summing to 71 s.", "r²SCAN relaxation, 2 runs (12 atoms, 384 k-points, spin-polarised, 6 steps): 10 to 20 s each on 16 vCPUs (AMD EPYC).", "r²SCAN single point (12 atoms, 245 k-points, spin-polarised, light settings): 83 s on 4 vCPUs (AMD EPYC).", "r²SCAN single point, 5 runs (24 atoms, spin-polarised, light settings): from 18 s (147 k-points) to 78 s (120 k-points) on 16 vCPUs (AMD EPYC), summing to 4.5 min.", "r²SCAN single point with band energies (24 atoms, 400 k-points, bands at 87 k-points, spin-polarised): 58 s on 16 vCPUs (AMD EPYC).", "Together these used 2.1 vCPU-hours."]}}